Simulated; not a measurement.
{"formula": "Sr2PdCuGa4", "space_group": "Amm2", "property": "Bader charges", "method": {"name": "r²SCAN, with Bader's analysis of the density", "program": "our DFT code", "known_error": "In our tests on over 100 crystals, our DFT code's and VASP's mean charges of an element differed by 0.01 e in the median, and by about 0.3 e at most, in perchlorates, where our DFT code's match a calculation with all the electrons."}, "notes": ["Sites are numbered by element in the order of the structure's list, and are given only where an element's atoms differ by 0.05 e or more.", "A Bader charge is not an oxidation state: in a salt it's usually smaller, and in an alloy it also counts how the atoms share the space.", "Our own script averages the atoms' charges, and gives any maximum of the density on a bond between two like atoms of a non-metal or metalloid to those atoms.", "Electrons between the atoms, as in an electride, count as an atom's unless the density has a maximum there."], "values": {"mean_charges_e": {"Sr": 1.35, "Pd": -1.05, "Cu": -0.6, "Ga": -0.26}, "charges_of_unlike_sites_e": {"Ga1": -0.21, "Ga2": -0.32}, "mean_basin_volumes_Å3": {"Sr": 20.1, "Pd": 22.7, "Cu": 17.5, "Ga": 22.6}}, "structure": {"cell": {"a": 7.211, "b": 4.151, "c": 11.405}, "sites": [["Sr", "2a", 0, 0, 0], ["Sr", "2b", 0.5, 0, 0.1018], ["Pd", "2a", 0, 0, 0.2744], ["Cu", "2b", 0.5, 0, 0.8263], ["Ga", "4c", 0.1965, 0, 0.7242], ["Ga", "4c", 0.317, 0, 0.3811]], "relaxed_in": "r²SCAN", "starting_structure": "a calculated one from the Open Quantum Materials Database"}, "ground_state": {"method": "r²SCAN", "program": "our DFT code", "energy_above_hull_meV_per_atom": 42, "magnetic_order": "none"}, "run_times": {"this_property": ["Our DFT code, r²SCAN single point with Bader charges (8 atoms, 540 k-points): 56 s on 4 vCPUs (AMD EPYC)."]}}